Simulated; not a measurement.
{"formula": "Ba2Pt2Al", "space_group": "R-3m", "property": "magnetic moments under pressure", "method": {"name": "r²SCAN+rVV10, from cells of slightly less and more volume with the shape and atoms relaxed, at 0 K", "program": "dft", "known_error": "In our tests of r²SCAN on three strongly magnetic metals, the net moment's fall with pressure was within 12% of the measured one in two of them, but three times too small in YFe₂, and in 29 crystals whose d ln m/d ln V was 1 or more, another meta-GGA found no magnetic order in half, and typically differed by a factor of two in the rest."}, "notes": ["Its molecules, chains or layers are only weakly bound to one another, so the modulus, and any slope per GPa, is rough.", "The values leave out spin–orbit coupling."], "caution": "Some of these results are doubtful; see the notes after them.", "values": {"log_moment_slope_with_log_volume": -3.29, "hydrostatic_bulk_modulus_GPa": 21.5}, "structure": {"cell": {"a": 4.348, "c": 29.051}, "sites": [["Ba", "6c", 0, 0, 0.4258], ["Pt", "6c", 0, 0, 0.311], ["Al", "3a", 0, 0, 0]], "relaxed_in": "r²SCAN+rVV10", "starting_structure": "a calculated one from the Alexandria database"}, "ground_state": {"method": "r²SCAN+rVV10", "program": "dft", "energy_above_hull_meV_per_atom": 61, "magnetic_order": "ferromagnetic", "kind_of_order_is_decided_in_this_method": false}, "notes_on_the_results": {"notes": ["With 2% less and more volume (steps of 0.02 in ln V), and the shape and atoms relaxed, in the same magnetic order, the pressure changes by +0.47 and −0.39 GPa, which is a bulk modulus of 21.5 GPa. Each 1% of volume changes a by 0.17% and c by 0.66%.", "The integral of the spin density's size, which is 0.15 μB per atom, changes by +5.79% when squeezed and by −7.35% when stretched, so d ln m/d ln V is −3.29. The net moment changes by +0.052 and −0.066 μB per formula unit.", "In this method a strain lowers the structure's energy, so it is mechanically unstable, and these results are for it with its symmetry kept.", "The remaining notes are on the crystal's structure and ground state.", "Another structure of this formula, one built by analogy with a form of Ca₂Pt₂Al, in space group C2/c, lies 29 meV per atom below the crystal.", "The magnetic order is undecided, since no order with opposed spins was tried. DFT often gives a metal weak moments that the real one lacks, so this one's may not be real."]}, "run_times": {"this_property": ["r²SCAN+rVV10 relaxation in a fixed cell, 5 runs (5 atoms, 722 k-points, spin-polarised): from 12 s (2 steps) to 28 s (4 steps) on 16 vCPUs, summing to 94 s."]}}